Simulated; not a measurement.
{"formula": "Zr3Ti", "space_group": "Cmcm", "property": "plasma frequency and Fermi velocity", "method": {"name": "r²SCAN", "program": "The DFT code and BoltzTraP2 26.3.1", "known_error": "In our tests on 28 metals, its plasma frequencies missed the measured ones by 13% in the median and were mostly too high, most of all in the magnets Fe and FeSn, at 1.7 and 2.6 times the measured."}, "notes": ["BoltzTraP2 interpolated the bands from 1848 irreducible k-points. The sums over the Fermi surface are at 300 K, without spin–orbit coupling. The plasma frequency is Drude's, unscreened. All electrons are taken to have one mean free path λ, which isn't calculated. Correlations that make electrons heavier are left out.", "These are the figures of the magnetic order that is given, and can change much with that order."], "caution": "The crystal's structure or ground state is in some doubt; see the notes after the results.", "structure": {"cell": {"a": 6.372, "b": 10.982, "c": 5.036}, "sites": [["Zr", "4c", 0, 0.0841, 0.25], ["Zr", "8g", 0.2457, 0.3374, 0.25], ["Ti", "4c", 0, 0.5814, 0.25]], "relaxed_in": "r²SCAN", "starting_structure": "a calculated one from the Open Quantum Materials Database"}, "values": {"plasma_frequency_eV": 3.09, "rms_fermi_velocity_1e5_m_per_s": 3.28, "resistivity_times_mean_free_path_1e-16_ohm_m2": 17.7, "lowest_plasma_frequency_eV": 2.67, "highest_plasma_frequency_eV": 3.4, "resistivity_times_mean_free_path_along_best_axis_1e-16_ohm_m2": 13.8, "resistivity_times_mean_free_path_along_worst_axis_1e-16_ohm_m2": 25.8}, "ground_state": {"method": "r²SCAN", "program": "dft", "energy_above_hull_meV_per_atom": 63, "magnetic_order": "antiferromagnetic", "kind_of_order_is_decided_in_this_method": false}, "notes_on_the_results": {"notes": ["The plasma frequency is 3.40 eV along c, 3.17 along a and 2.67 along b, with a root mean square of 3.09. On their own k-mesh, these sums have 0.75 states per eV and atom at the Fermi level.", "The resistivity times λ is 13.8 × 10⁻¹⁶ Ω m² along c, 17.3 along a and 25.8 along b, with a harmonic mean of 17.7.", "The remaining notes are on the crystal's structure and ground state.", "Another structure of this formula, one built by analogy with a form of HfZr₃, in space group P6_3/mmc, lies 20 meV per atom below the crystal.", "The magnetic order is undecided, since the lowest states are too close to rank with confidence. Only some starts reach its moments, and DFT often gives such a metal moments that the real one lacks, so this one's may not be real."]}, "run_times": {"this_property": ["r²SCAN single point with band energies, 14 runs (16 atoms, 252 k-points, spin-polarised): from 49 s (bands at 48 k-points) to 4.1 min (bands at 360 k-points) on 16 vCPUs (Intel Xeon), summing to 24 min.", "BoltzTraP2, band interpolation and Boltzmann transport, 5 runs (16 atoms): from 6 s (34 bands, 48 irreducible k-points) to 34 s (38 bands, 1,848 irreducible k-points) on 4 vCPUs (AMD EPYC), summing to 67 s.", "Together these used 6.4 vCPU-hours."]}}